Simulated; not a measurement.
{"formula": "Ti2AlC", "space_group": "P6_3/mmc", "property": "a calculation that gave no result", "of": "the optical frequencies, with the atoms that move in each", "method": {"name": "lattice dynamics at Γ, starting from the crystal as relaxed in PBE0", "program": "our DFT code", "in_general": "The harmonic frequencies at the zone centre of the primitive cell are calculated in the ground state's own method and magnetic order, for a metal or an insulator. They leave out the longitudinal shift, anharmonicity and the rest of the zone, so they can't show that a crystal is stable. Against 15 or more crystals' measurements, r²SCAN's and HSE06's highest frequency was typically 2 or 3% off, more if soft. Our DFT code gives the force constants, or VASP the forces on displaced atoms, from which our own scripts take them. The scripts impose the crystal's symmetry and the acoustic sum rule, and find the modes."}, "notes": ["Its times may leave out other runs that it had begun."], "structure": {"cell": {"a": 3.042, "c": 13.664}, "sites": [["Ti", "4f", "1/3", "2/3", 0.583], ["Al", "2c", "1/3", "2/3", 0.25], ["C", "2a", 0, 0, 0]], "relaxed_in": "PBE0", "starting_structure": "a calculated one from the Materials Project"}, "notes_on_the_results": {"notes": ["It stopped with an error."]}, "run_times": {"this_calculation": ["Our DFT code, PBE0 finite-difference Γ-point phonons with their ground state, with its SCF unconverged (8 atoms, 1,024 k-points, spin-polarised): 7.8 h on 32 vCPUs (Intel Xeon).", "Our DFT code, PBE0 finite-difference Γ-point phonons with their ground state, stopped by an error (8 atoms, 1,024 k-points, spin-polarised): 21 min on 32 vCPUs (Intel Xeon).", "Together these used 260 vCPU-hours."]}}